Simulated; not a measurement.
{"formula": "La2ZnMoO6", "space_group": "P-1", "property": "Bader charges", "method": {"name": "r²SCAN+U (U = 2.7 eV on Mo), with Bader's analysis of the density", "program": "our DFT code", "known_error": "In our tests on over 100 crystals, our DFT code's and VASP's mean charges of an element differed by 0.01 e in the median, and by about 0.3 e at most, in perchlorates, where our DFT code's match a calculation with all the electrons."}, "notes": ["A Bader charge is not an oxidation state: in a salt it's usually smaller, and in an alloy it also counts how the atoms share the space.", "Our own script averages the atoms' charges, and gives any maximum of the density on a bond between two like atoms of a non-metal or metalloid to those atoms.", "The remaining notes are on the crystal's structure and ground state.", "The gap in r²SCAN+U may be too narrow, but a U on Mo or W can also open a gap in a crystal that is really a metal.", "r²SCAN+U can choose the wrong magnetic order, or give one to a crystal that really has none."], "values": {"mean_charges_e": {"La": 2.14, "Zn": 1.38, "Mo": 2.28, "O": -1.32}, "mean_basin_volumes_Å3": {"La": 18.1, "Zn": 8.4, "Mo": 10.2, "O": 12.3}}, "structure": {"cell": {"a": 5.607, "b": 5.625, "c": 5.632, "alpha": 61.05, "beta": 61.48, "gamma": 60.42}, "sites": [["La", "2i", 0.2479, 0.2626, 0.2338], ["Zn", "1a", 0, 0, 0], ["Mo", "1h", 0.5, 0.5, 0.5], ["O", "2i", 0.1852, 0.3127, 0.8015], ["O", "2i", 0.2531, 0.8403, 0.6439], ["O", "2i", 0.3212, 0.6967, 0.1882]], "relaxed_in": "r²SCAN+U (U = 2.7 eV on Mo)", "starting_structure": "a calculated one from the Alexandria database"}, "ground_state": {"method": "r²SCAN+U", "program": "our DFT code", "energy_above_hull_meV_per_atom": 27, "magnetic_order": "antiferromagnetic"}, "run_times": {"this_property": ["Our DFT code, r²SCAN+U single point with Bader charges (20 atoms, 180 k-points, spin-polarised): 1.8 min on 16 vCPUs (Intel Xeon)."]}}